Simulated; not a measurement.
{"formula": "PbCeBr6", "space_group": "R-3", "property": "band gap", "method": {"name": "HSE06, without phonons or spin–orbit coupling, but for the values that name the coupling", "program": "dft", "known_error": "In our three tests on gaps that end in an empty f level, HSE06 without spin–orbit coupling lay 0 to 1.1 eV above the measured optical gap."}, "notes": ["HSE06's band edges were sought on its k-mesh, at points where the ground state's bands lie at or near their edges, and where its own levels pointed to a narrower gap. So a place that symmetry doesn't fix is usually taken from those bands, and is only rough.", "The change that spin–orbit coupling makes to the gap is from HSE06 made self-consistent with it.", "In our tests on five halides of Tl or Pb, HSE06's gap with the coupling was 0.4 to 1.0 eV narrower than the measured one.", "Coordinates of k are in the reciprocal axes of the conventional cell.", "The remaining notes are on the crystal's structure and ground state.", "r²SCAN leaves the 4f electron of trivalent Ce at the Fermi level, which can make an insulator a metal. A partly filled 4f shell has several states in r²SCAN, and a calculation can end in one that is up to 0.1 eV per atom above the lowest."], "caution": "The crystal's structure or ground state is in some doubt; see the notes after the results.", "values": {"band_gap_eV": 1.99, "gap_type": "indirect", "valence_top_at": "near k = (0.17, 0.04, 0.01)", "conduction_bottom_at": "zone-boundary point k = (0, 0.5, 1)", "least_direct_gap_eV": 2.1, "least_direct_gap_at": "near k = (0.17, 0.04, 0.01)", "band_gap_with_spin_orbit_eV": 1.79, "least_direct_gap_with_spin_orbit_eV": 1.92}, "structure": {"cell": {"a": 6.993, "c": 19.54}, "sites": [["Pb", "3a", 0, 0, 0], ["Ce", "3b", 0, 0, 0.5], ["Br", "18f", 0.0277, 0.3407, 0.4189]], "relaxed_in": "r²SCAN+rVV10", "starting_structure": "a calculated one from the Alexandria database"}, "ground_state": {"method": "r²SCAN+rVV10", "program": "dft", "energy_above_hull_meV_per_atom": 27, "band_gap_eV": 1.07, "band_gap_with_spin_orbit_eV": 0.97, "magnetic_order": "none"}, "notes_on_the_results": {"notes": ["The remaining notes are on the crystal's structure and ground state.", "Its Ce comes out tetravalent, with no moment, which is doubtful in a compound without N, O, F or Cl: in our tests Ce was trivalent in all 30 such compounds that had a gap and a measured structure, though most of their formulas ask for that. So the real crystal, if it exists, may have moments on Ce, and then a narrower gap or none, whatever the method's usual error."]}, "run_times": {"this_property": ["HSE06 single point with band energies, 2 runs (8 atoms, bands at 1 k-point): 14 s (16 k-points) and 45 s (4×4×4 k-mesh) on 16 vCPUs (AMD EPYC).", "HSE06+SOC single point with band energies (8 atoms, 16 k-points, bands at 1 k-point): 3.1 min on 16 vCPUs (Intel Xeon).", "Together these used 65 vCPU-minutes."]}}